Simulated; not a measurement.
{"formula": "SrAgF6", "space_group": "R-3m", "property": "magnetocrystalline anisotropy and orbital moments", "method": {"name": "r²SCAN with spin–orbit coupling, by second variation with a local stand-in for r²SCAN's exchange–correlation kernel in the spins' response", "program": "dft", "known_error": "On 20 ferromagnetic metals in our tests, given their measured structures and orders, it had the measured easy direction for 15 and the anisotropy constant within a factor of two for 10, but another order can reverse its sign."}, "notes": ["These values belong to the calculated collinear order, which may well not be the real one, and another order would have others.", "The finest k-mesh has 2,600 points, with 70 empty bands and a smearing of 0.1 eV.", "The remaining notes are on the crystal's structure and ground state.", "Without a U, r²SCAN can turn an insulating oxide or halide with moments into a metal.", "r²SCAN can give a metal moments that are too large, or that the real one lacks, and can choose the wrong order."], "caution": "The crystal's structure or ground state is in some doubt; see the notes after the results.", "structure": {"cell": {"a": 7.296, "c": 6.966}, "sites": [["Ag", "3a", 0, 0, 0], ["Sr", "3b", 0, 0, 0.5], ["F", "18h", 0.1197, 0.8803, 0.1831]], "relaxed_in": "r²SCAN", "starting_structure": "a calculated one from the Alexandria database"}, "values": {"anisotropy_constant_MJ_per_m3": null}, "ground_state": {"method": "r²SCAN", "program": "dft", "energy_above_hull_meV_per_atom": 14, "magnetic_order": "ferromagnetic", "kind_of_order_is_decided_in_this_method": false}, "notes_on_the_results": {"notes": ["None of the figures below is given as a value, since it is an oxide or a halide that comes out as a metal, which is often false and then spoils the anisotropy.", "Spin–orbit coupling is added to the collinear state by second variation. In r²SCAN the spin moments within atomic spheres are Ag 0.47, F 0.08 μB. The net spin moment gives μ₀M = 0.11 T.", "The easy axis comes out as c. Spins at right angles to it, along a, cost 0.0128 meV per magnetic atom more, so K = 0.0192 MJ/m³, to within about 0.0032 from the k-points and their smearing.", "Orbital moments within atomic spheres, in second variation, with the spins along c and then along a, and positive where parallel to the atom's spin: Ag 0.045 and 0.057 μB.", "The remaining notes are on the crystal's structure and ground state.", "The crystal lies 14 meV per atom above another structure of this formula, one from Alexandria in space group P-1.", "The magnetic order is undecided, since the lowest states are too close to rank with confidence.", "The Ag ions lie on a symmetry axis and, by a rough count from the net moment, may have their d level partly filled, and no run started from a Jahn–Teller distortion that alternates from ion to ion. So r²SCAN could have missed a gap that needs such a distortion, or an order of the orbitals or charges."]}, "run_times": {"this_property": ["r²SCAN single point with force-theorem magnetic anisotropy (8 atoms, 325 k-points, spin-polarised): 44 s on 4 vCPUs (AMD EPYC).", "r²SCAN single point with force-theorem magnetic anisotropy (8 atoms, 325 k-points, 2,600-point k-mesh for the non-self-consistent bands, spin-polarised): 35 s on 16 vCPUs (AMD EPYC).", "pymatgen, Ewald sums of magnetic dipoles: 1 s on 4 vCPUs (AMD EPYC).", "Together these used 12 vCPU-minutes."]}}